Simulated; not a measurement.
{"material": "amorphous SiO₂/largely crystalline HfO₂ with an oxide layer of 75% Al and 25% Eu", "family": "dipole layers between amorphous silica and largely crystalline hafnia", "design": {"dopant": "Eu", "codopant": "Al", "share": 75}, "added_cations_1e14_per_cm2": {"Al": 5.44, "Eu": 1.81}, "method": "Learned potentials made this structure. NEP89 quenched the two films, and PET-MAD relaxed them, and then, with every mass set to 25 u, melted the middle of the stack at 5000 K, held it at 3200 K for 4.5 ps, cooled it to 1400 K in 9 ps and then to 100 K, and relaxed it. r²SCAN in VASP at 420 eV (PAW, Γ point, dipole correction) then relaxed it for up to 12 steps, towards 0.12 eV/Å. Atoms tagged 0 stayed where the potentials put them, and those tagged 2 moved as one body. A threshold shift is the vacuum step of a blank, which is the same stack with a layer of HfO₂, less this stack's. The learned potential is poor for open 4f shells, so it melted Y in place of Eu, and only the DFT relaxation tells the two apart. There Eu is trivalent, with its 4f electrons held in the core, so their levels are left out of the gap. Our DFT code has no PAW file of Eu, Gd or Yb with 4f in the core, so VASP calculated these cells. The undoped ones are our DFT code's.", "check_against_measurements": "This method missed its check: for six elements, differences between mean shifts were 0.32 V off, where 0.25 was allowed and predicting no change gives 0.44. That supports a large change's direction, and not its size. The other quantities are unchecked. Measured with Al alone, in other stacks: +40 mV for each 10¹⁴/cm² (Suarez-Segovia et al., IEEE Electron Device Letters), and +0.12 V for 0.56 nm of its oxide (Zheng et al., IEEE Transactions on Electron Devices, 2022). No measured shift was compared for Eu.", "limits": "There is no silicon channel, gate metal or fixed charge, and the layer was put at the interface by hand. The potentials have no explicit long-range electrostatics. PET-MAD's energies favour large dipoles more than r²SCAN's do, so it probably exaggerates differences between layers. The slab's free faces can set its gap. The melt's height is fixed by an assumed volume for each oxide, which the added thickness mostly repeats.", "note": "This is one small glass. Its step scatters from glass to glass by 0.6 to 1.2 V, depending on the layer, so only the mean of many is a prediction. A state's shares are of its weight inside VASP's PAW spheres, and another division would give other shares.", "zero_of_the_shifts": "The blank only adds HfO₂ to HfO₂, which should shift nothing, yet its vacuum step lies 0.26 ± 0.05 V from that of the stack with no layer, for an unknown cause. So the zero of these shifts is unsure by about that much, and those from the blank were mostly more negative than the measured ones.", "threshold_shift_of_all_cells_V": {"mean": 0.061, "standard_error": 0.088, "cells": 125, "mean_from_the_stack_with_no_layer": 0.329}, "r2SCAN": {"vacuum_step_hafnia_less_silica_eV": -1.324, "slab_gap_eV": 4.198, "highest_filled_state_shares": {"O": 0.93, "Si": 0.0, "Hf": 0.07, "Eu": 0.0, "Al": 0.0}, "lowest_empty_state_shares": {"O": 0.15, "Si": 0.0, "Hf": 0.73, "Eu": 0.12, "Al": 0.0}, "threshold_shift_V": -0.196, "largest_force_left_eV_per_angstrom": 0.084, "dopants": {"Al": {"effective_coordination_number": 4.09, "oxygen_bond_angstrom": 1.792, "share_of_its_oxygens_on_Si": 0.36, "share_of_its_oxygens_on_Hf": 0.68}, "Eu": {"effective_coordination_number": 4.43, "oxygen_bond_angstrom": 2.247, "share_of_its_oxygens_on_Si": 0.33, "share_of_its_oxygens_on_Hf": 0.67}}, "Si_O_Si_bridges": 42, "oxygens_on_one_Si": 12, "O_O_bonds": 0}, "structure_from_the_learned_potentials": {"cell_angstrom": [10.5, 10.5, 29.0], "elements": "O Si O Si O O O Si O O Si Si O O Si Si O Si O Si O O O O O O Si O O Si Si O Si O O O O O O O O O Si O Si Si Si Si O O O O O O O O Si Si O O O O Si Si O O Si O O O O Si O O Hf O Hf O O O O O O O Hf Hf O Hf O O O O O O O O O O O Hf O Hf O O O Hf Hf O Hf O Hf O O O O Hf O O O O O Hf Hf Hf O Hf O Hf O O O O O Hf Hf O Hf Hf Hf O Hf O Hf O O O Eu O O O O Eu Al O O Al Al O Al Al Al O O O", "tags": "10011010111001110001011000111001110010000001100101111000100010110011111012112111111111122212211122222221211122212221212122211111222121122221112211111111111111111111", "positions_angstrom": [[5.871, 0.697, 13.032], [8.084, 5.656, 6.703], [2.458, 1.23, 7.9], [1.417, 2.145, 11.064], [4.027, 6.335, 10.079], [4.621, 7.228, 5.608], [2.214, 3.079, 10.002], [8.967, 0.831, 7.288], [3.716, 8.616, 11.683], [6.047, 7.699, 10.315], [3.106, 5.595, 13.979], [7.81, 8.662, 6.905], [7.625, 8.585, 8.538], [8.295, 6.631, 10.745], [3.278, 7.111, 11.313], [6.566, 9.096, 9.683], [8.011, 5.58, 8.332], [2.859, 3.557, 5.87], [8.404, 7.239, 6.376], [6.702, 6.391, 11.034], [5.014, 1.647, 7.346], [10.319, 8.19, 13.298], [0.027, 2.629, 11.7], [6.356, 9.006, 6.273], [0.539, 3.223, 8.068], [4.599, 8.04, 8.072], [6.353, 3.33, 10.913], [9.492, 4.404, 10.231], [9.23, 4.565, 12.936], [5.016, 5.669, 6.022], [3.93, 6.607, 8.498], [7.047, 9.921, 11.015], [1.226, 7.38, 9.323], [3.499, 6.031, 12.501], [9.648, 1.973, 6.339], [4.716, 5.544, 7.6], [1.328, 0.726, 10.324], [10.43, 6.488, 9.056], [6.643, 5.344, 5.938], [5.637, 10.237, 8.861], [2.336, 6.854, 8.256], [2.965, 3.714, 7.482], [6.07, 1.26, 8.493], [6.392, 4.894, 10.453], [6.451, 7.238, 13.971], [10.417, 3.417, 6.549], [4.815, 8.59, 6.542], [10.016, 9.678, 12.756], [9.85, 0.458, 8.582], [9.944, 9.738, 11.115], [8.559, 10.332, 13.167], [2.449, 1.94, 12.293], [1.716, 7.13, 10.85], [3.967, 4.629, 5.275], [7.546, 1.38, 7.846], [0.984, 8.976, 9.147], [7.034, 10.102, 12.66], [3.644, 0.997, 6.757], [3.87, 9.921, 6.327], [9.304, 4.615, 6.318], [5.269, 3.228, 12.113], [1.226, 3.705, 5.567], [9.06, 5.802, 9.57], [9.24, 3.655, 11.642], [8.76, 9.914, 6.5], [3.258, 1.998, 5.511], [0.187, 10.216, 9.763], [6.52, 8.763, 13.432], [5.926, 2.312, 9.719], [7.822, 2.858, 11.462], [0.71, 0.082, 13.437], [2.073, 2.758, 8.434], [4.955, 7.737, 20.09], [3.254, 9.103, 21.903], [5.396, 3.098, 14.056], [8.442, 7.812, 20.038], [1.502, 7.989, 22.188], [3.512, 2.159, 17.898], [2.904, 9.794, 18.832], [1.978, 4.42, 13.956], [2.473, 6.96, 14.677], [0.501, 3.384, 17.786], [5.776, 2.056, 15.89], [8.256, 1.99, 17.759], [3.949, 1.016, 16.263], [2.368, 3.872, 18.552], [5.306, 0.089, 19.11], [10.252, 0.076, 23.291], [8.501, 4.173, 23.717], [5.0, 4.173, 23.725], [7.709, 6.618, 14.716], [8.504, 1.367, 23.666], [1.504, 9.427, 23.715], [3.814, 5.443, 18.851], [6.033, 4.503, 17.33], [1.674, 2.308, 19.873], [10.251, 9.103, 21.902], [8.501, 9.425, 23.717], [5.002, 6.616, 23.668], [3.253, 5.323, 23.293], [10.249, 1.326, 21.707], [3.254, 0.072, 23.294], [1.499, 6.617, 23.66], [8.642, 2.53, 20.15], [1.498, 1.369, 23.664], [3.49, 1.087, 19.656], [10.158, 6.489, 19.555], [8.473, 5.412, 19.165], [6.752, 0.074, 23.293], [3.254, 3.853, 21.902], [8.5, 2.738, 22.191], [1.606, 7.769, 20.034], [6.748, 3.854, 21.904], [3.254, 1.326, 21.711], [5.002, 9.424, 23.721], [7.352, 3.288, 16.506], [6.747, 6.577, 21.711], [9.079, 4.158, 15.974], [6.75, 9.105, 21.901], [10.47, 0.069, 18.57], [10.252, 6.575, 21.707], [8.501, 7.988, 22.191], [6.75, 5.322, 23.295], [4.7, 8.79, 18.359], [4.886, 2.553, 20.106], [10.098, 1.955, 18.946], [5.966, 7.159, 17.849], [4.573, 5.778, 16.9], [1.505, 4.175, 23.717], [3.253, 6.576, 21.71], [5.005, 1.367, 23.67], [0.799, 8.785, 15.794], [8.503, 6.614, 23.661], [0.638, 4.186, 15.848], [6.967, 6.609, 19.559], [10.253, 3.851, 21.902], [5.002, 7.986, 22.192], [1.504, 2.737, 22.19], [10.253, 5.323, 23.29], [3.425, 7.647, 17.103], [1.145, 9.175, 17.867], [1.395, 5.254, 19.696], [5.001, 2.736, 22.194], [6.75, 1.328, 21.71], [4.768, 9.707, 16.459], [5.146, 7.252, 15.02], [3.802, 0.037, 12.552], [0.033, 7.524, 17.985], [10.398, 5.907, 14.985], [7.109, 3.894, 14.527], [3.59, 1.981, 14.494], [6.755, 1.676, 19.493], [3.814, 8.362, 15.449], [0.811, 2.44, 15.002], [4.373, 4.825, 14.766], [2.8, 6.437, 19.962], [8.692, 5.19, 14.48], [3.137, 9.698, 14.452], [1.448, 10.212, 14.973], [0.621, 7.43, 14.649], [2.059, 2.656, 13.848], [6.263, 6.359, 12.593], [2.52, 4.71, 16.724], [2.009, 0.349, 16.511]]}, "structure_after_r2SCAN": {"cell_angstrom": [10.5, 10.5, 29.0], "elements": "O Si O Si O O O Si O O Si Si O O Si Si O Si O Si O O O O O O Si O O Si Si O Si O O O O O O O O O Si O Si Si Si Si O O O O O O O O Si Si O O O O Si Si O O Si O O O O Si O O Hf O Hf O O O O O O O Hf Hf O Hf O O O O O O O O O O O Hf O Hf O O O Hf Hf O Hf O Hf O O O O Hf O O O O O Hf Hf Hf O Hf O Hf O O O O O Hf Hf O Hf Hf Hf O Hf O Hf O O O Eu O O O O Eu Al O O Al Al O Al Al Al O O O", "tags": "10011010111001110001011000111001110010000001100101111000100010110011111012112111111111122212211122222221211122212221212122211111222121122221112211111111111111111111", "positions_angstrom": [[5.942, 0.724, 13.113], [8.084, 5.656, 6.703], [2.458, 1.23, 7.9], [1.423, 2.121, 11.064], [4.038, 6.28, 10.062], [4.621, 7.228, 5.608], [2.214, 3.066, 10.005], [8.967, 0.831, 7.288], [3.75, 8.495, 11.691], [6.049, 7.67, 10.276], [3.152, 5.464, 13.96], [7.81, 8.662, 6.905], [7.625, 8.585, 8.538], [8.299, 6.614, 10.742], [3.277, 7.006, 11.312], [6.556, 9.085, 9.682], [8.011, 5.58, 8.332], [2.859, 3.557, 5.87], [8.404, 7.239, 6.376], [6.703, 6.37, 11.006], [5.014, 1.647, 7.346], [10.352, 8.107, 13.246], [0.018, 2.588, 11.67], [6.356, 9.006, 6.273], [0.539, 3.223, 8.068], [4.599, 8.04, 8.072], [6.346, 3.309, 10.906], [9.489, 4.384, 10.214], [9.213, 4.513, 12.915], [5.016, 5.669, 6.022], [3.93, 6.607, 8.498], [6.979, 9.892, 11.059], [1.227, 7.377, 9.323], [3.492, 5.893, 12.464], [9.648, 1.973, 6.339], [4.716, 5.544, 7.6], [1.341, 0.706, 10.317], [10.43, 6.488, 9.056], [6.643, 5.344, 5.938], [5.637, 10.237, 8.861], [2.336, 6.854, 8.256], [2.965, 3.714, 7.482], [6.07, 1.26, 8.493], [6.395, 4.868, 10.448], [6.452, 7.187, 13.956], [10.417, 3.417, 6.549], [4.815, 8.59, 6.542], [10.041, 9.607, 12.738], [9.85, 0.458, 8.582], [9.934, 9.728, 11.103], [8.582, 10.238, 13.183], [2.453, 1.894, 12.287], [1.719, 7.087, 10.842], [3.967, 4.629, 5.275], [7.546, 1.38, 7.846], [0.984, 8.976, 9.147], [7.047, 10.066, 12.706], [3.644, 0.997, 6.757], [3.87, 9.921, 6.327], [9.304, 4.615, 6.318], [5.276, 3.181, 12.113], [1.226, 3.705, 5.567], [9.068, 5.79, 9.566], [9.237, 3.614, 11.615], [8.76, 9.914, 6.5], [3.258, 1.998, 5.511], [0.188, 10.214, 9.757], [6.476, 8.748, 13.48], [5.899, 2.296, 9.718], [7.82, 2.814, 11.423], [0.734, 0.001, 13.427], [2.073, 2.758, 8.434], [5.09, 7.63, 20.027], [3.322, 8.944, 21.818], [5.463, 2.879, 14.026], [8.499, 7.671, 19.966], [1.569, 7.83, 22.103], [3.536, 2.031, 17.839], [2.922, 9.648, 18.805], [1.998, 4.311, 13.942], [2.512, 6.85, 14.634], [0.547, 3.259, 17.723], [5.822, 1.911, 15.918], [8.371, 1.892, 17.649], [4.005, 0.876, 16.246], [2.403, 3.727, 18.469], [5.298, -0.054, 18.999], [10.32, -0.083, 23.206], [8.568, 4.015, 23.632], [5.067, 4.014, 23.64], [7.734, 6.566, 14.668], [8.571, 1.209, 23.581], [1.572, 9.269, 23.63], [3.839, 5.306, 18.791], [6.073, 4.371, 17.291], [1.726, 2.169, 19.803], [10.319, 8.945, 21.817], [8.568, 9.267, 23.632], [5.069, 6.457, 23.582], [3.321, 5.164, 23.208], [10.316, 1.167, 21.621], [3.322, -0.086, 23.209], [1.566, 6.459, 23.575], [8.734, 2.365, 20.078], [1.565, 1.21, 23.578], [3.51, 0.948, 19.589], [10.184, 6.332, 19.489], [8.504, 5.279, 19.124], [6.82, -0.085, 23.208], [3.322, 3.695, 21.817], [8.568, 2.579, 22.106], [1.658, 7.606, 19.966], [6.816, 3.696, 21.819], [3.321, 1.168, 21.626], [5.07, 9.266, 23.635], [7.401, 3.18, 16.445], [6.814, 6.418, 21.626], [9.104, 4.09, 15.932], [6.817, 8.946, 21.816], [10.521, -0.086, 18.498], [10.319, 6.417, 21.622], [8.568, 7.83, 22.106], [6.818, 5.164, 23.21], [4.698, 8.648, 18.304], [4.912, 2.4, 20.038], [10.152, 1.807, 18.847], [5.976, 7.022, 17.776], [4.622, 5.65, 16.854], [1.572, 4.017, 23.632], [3.321, 6.418, 21.624], [5.073, 1.208, 23.584], [0.837, 8.658, 15.748], [8.571, 6.456, 23.576], [0.658, 4.084, 15.811], [7.008, 6.496, 19.488], [10.32, 3.693, 21.817], [5.069, 7.828, 22.107], [1.571, 2.579, 22.105], [10.32, 5.165, 23.205], [3.424, 7.512, 17.069], [1.189, 9.014, 17.818], [1.412, 5.082, 19.636], [5.068, 2.578, 22.109], [6.818, 1.17, 21.624], [4.78, 9.549, 16.409], [5.152, 7.128, 14.993], [3.828, -0.036, 12.499], [0.07, 7.372, 17.929], [10.436, 5.816, 14.938], [7.119, 3.768, 14.501], [3.625, 1.849, 14.492], [6.804, 1.53, 19.359], [3.806, 8.225, 15.411], [0.846, 2.326, 15.001], [4.408, 4.683, 14.739], [2.794, 6.237, 19.904], [8.73, 5.143, 14.464], [3.154, 9.571, 14.404], [1.483, 10.097, 14.951], [0.668, 7.325, 14.583], [2.105, 2.558, 13.862], [6.257, 6.361, 12.559], [2.533, 4.598, 16.67], [2.075, 0.208, 16.484]]}, "run_times": ["melt and quench of 2 cells with the learned potential PET-MAD, 64 runs (164 atoms): 3,118 to 6,490 s each on 4 vCPUs (AMD EPYC).", "r²SCAN relaxation in VASP, 128 runs (164 atoms): 824 to 10,440 s each on 16 vCPUs (AMD EPYC, Intel Xeon).", "HSE06 single point in VASP, 4 runs (164 atoms): 1,146 to 2,116 s each on 16 vCPUs (AMD EPYC)."]}